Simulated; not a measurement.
{"formula": "MnAl6Si2", "space_group": "P-62m", "property": "relaxed structure and formation energy", "method": {"name": "r²SCAN", "program": "dft", "known_error": "On magnetic metals in our tests, it missed measured formation enthalpies by 0.08 eV per atom and volumes by 2% on average. Its competing phases and elements may have used one too. Put on one zero, their energies agreed within 0.13 meV per atom in nine of ten, but about one magnetic run in fifty ended in another state."}, "notes": ["A learned potential took the relaxation's first steps, and DFT finished it. No distortion of lower symmetry was looked for, except any that an order of spins or orbitals brings, so the crystal may be unstable against one.", "The hull is built from a list of measured and predicted phases of these elements, in the same method. Most of those were relaxed by a learned potential and then loosely by DFT, which in a few left the potential's cell as it was.", "In our tests the cohesive energies of 22 transition metals missed by 0.4 eV per atom on average, and a compound carries its elements' errors in proportion.", "The states at the Fermi level are averaged over about 0.1 eV.", "A label such as Al1 counts that element's sites, in the structure's order.", "The formation energy is relative to antiferromagnetic δ-Mn (lower in r²SCAN than its usual form), fcc Al and diamond Si.", "Our list of phases has no other structure of this formula, so none was compared.", "r²SCAN can give a metal moments that are too large, or that the real one lacks, and can choose the wrong order."], "structure": {"cell": {"a": 6.745, "c": 3.52}, "sites": [["Mn", "1a", 0, 0, 0], ["Al", "3f", 0.3744, 0, 0], ["Al", "3g", 0.7429, 0, 0.5], ["Si", "2d", "1/3", "2/3", 0.5]], "relaxed_in": "r²SCAN", "before_relaxation": {"source": "a calculated one from the Alexandria database", "space_group": "P-62m", "cell": {"a": 6.87, "c": 3.396}, "sites": [["Mn", "1a", 0, 0, 0], ["Al", "3f", 0.3721, 0, 0], ["Al", "3g", 0.7392, 0, 0.5], ["Si", "2d", "1/3", "2/3", 0.5]]}}, "values": {"formation_energy_eV_per_atom": 0.03, "energy_above_hull_meV_per_atom": 142, "cohesive_energy_eV_per_atom": 3.76, "band_gap_eV": 0.0, "states_at_fermi_level_per_eV_per_atom": 0.28, "unenhanced_sommerfeld_coefficient_mJ_per_K2_per_mol_of_atoms": 0.66, "density_g_per_cm3": 3.27, "volume_Å3_per_atom": 15.41, "magnetic_order": "antiferromagnetic", "kind_of_order_is_decided_in_this_method": true, "net_moment_μB_per_formula_unit": 0.0, "dimensions_of_bonding": 3, "is_polar": false, "nearest_neighbours_Å": {"Mn–Al": 2.47, "Al–Si": 2.54}, "neighbours": {"Mn": "9 Al (6 at 2.47 and 3 at 2.53 Å) [tricapped trigonal prism]", "Al1": "1 Mn at 2.53 Å, 4 Si at 2.76 Å and 6 Al (4 at 2.85 and 2 at 3.05 Å)", "Al2": "2 Mn at 2.47 Å, 2 Si at 2.54 Å and 8 Al (4 at 2.85, 2 at 3.00 and 2 at 3.05 Å)", "Si": "9 Al (3 at 2.54 and 6 at 2.76 Å)"}, "shortest_distances_of_other_pairs_Å": {"Mn–Mn": 3.52, "Si–Si": 3.52}, "lowest_mixture_of_other_formulas": [{"formula": "Mn3Al9Si", "space_group": "P6_3/mmc", "share_of_atoms": 0.481, "formation_energy_eV_per_atom": -0.234, "structure_is_from": "the Materials Project"}, {"formula": "Al", "share_of_atoms": 0.333}, {"formula": "Si", "share_of_atoms": 0.185}], "energy_above_that_mixture_meV_per_atom": 142}, "run_times": {"relaxation_and_ground_state": ["The learned potential PET-OMat, first guess at the structure, which DFT may not use (9 atoms): 9 s on 4 vCPUs (AMD EPYC).", "r²SCAN single point, 9 runs (9 atoms): from 8 s (396 k-points, light settings) to 26 s (896 k-points, spin-polarised) on 4 vCPUs (AMD EPYC), summing to 2.1 min.", "r²SCAN single point, 13 runs (spin-polarised): from 5 s (18 atoms, 6×6×6 k-mesh, light settings) to 2.5 min (36 atoms, 224 k-points) on 16 vCPUs, summing to 6.8 min.", "r²SCAN relaxation, 5 runs (spin-polarised): from 16 s (9 atoms, 396 k-points, 6 steps) to 53 s (36 atoms, 80 k-points, 5 steps) on 16 vCPUs (AMD EPYC), summing to 2.4 min.", "r²SCAN relaxation (9 atoms, 396 k-points, 6 steps): 16 s on 4 vCPUs (AMD EPYC).", "r²SCAN single point with band energies (36 atoms, 224 k-points, bands at 105 k-points, spin-polarised): 2.1 min on 16 vCPUs (AMD EPYC).", "Together these used 3.2 vCPU-hours."]}}